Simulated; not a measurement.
{"step": "AlH(Me-amd)* → AlH* + Me-amd*", "abbreviations": {"Me-amd": "N,N'-dimethylacetamidinate, C4H9N2"}, "face": "Ni(111)", "about": "Part of a network of reactions for the thermal atomic layer deposition of Ni on itself. The slab was cut from the crystal at rev-vdW-DF2's lattice (a = 3.497 Å), and is 6.1 Å thick, with its lowest 50% of atoms held. It's a magnet in rev-vdW-DF2, with up to 0.7 μB on an atom, and the learned potentials that proposed its structures take no spin. In rev-vdW-DF2's tests of this slab with Cl, CO and an adatom, a finer k-mesh than the energies' moved an energy of adsorption by up to 0.01 eV (0.8%), a wider cell (where the site was the same) by 0.007 eV (0.4%), and more held layers by 0.01 eV (0.6%), where the percentages are of those energies' mean size. r²SCAN+rVV10 makes the clean slab a stronger magnet than rev-vdW-DF2 does (0.81 μB an atom against 0.65), and can stand apart on it: counted from CH₄ and H₂, it puts a C atom 0.48 eV higher, against at most 0.13 on the pure metals without spin.", "method": "Plane-wave PAW DFT in our DFT code. rev-vdW-DF2 made the structures and vibrations, from starts that learned potentials proposed, and r²SCAN+rVV10, optB88-vdW and RPBE are single points on those structures. optB88-vdW is close kin to rev-vdW-DF2, so their agreement shows little, and RPBE has no dispersion, so it binds large fragments too weakly. A star marks what is adsorbed. Each fragment is alone in its cell on a clean face, where a film that grows is crowded and rough. Energies are electronic, with no zero-point energy unless they say so. The slab is Ni64, with its lowest 32 atoms held, in a cell of 0.85 nm² by 25 Å, with a dipole correction. Its k-mesh is 2×2 shifted for structures and 3×3 shifted for energies, which are extrapolated from a Gaussian smearing of 0.2 eV. Each energy had a search for lower electronic states. rev-vdW-DF2's also tested for a magnet, and the other methods have spin only where it found one. Wavenumbers are with the slab held still, so by the reduced mass the stretch of a bond to one of its atoms is too low, by up to about half where that atom is much the lighter. Reactants and products are each at their lowest found, and apart, from runs that aren't among those timed here. Atoms count as bonded within 1.22 times the sum of their covalent radii plus 0.1 Å, and hollows of different stacking aren't told apart.", "search": "The learned potential PET-MAD began 32 scans, and refined the lowest, which it also tried at 24 other places. Another learned potential climbed from 32 copies of the lowest tops. DFT tried 4 of the lowest paths, and a lower one may exist. Moves between sites and conformers are taken to be faster than the step. One calculator jumped between all these structures, which is the likely cause of any warning on its trajectory's energy.", "known_errors": ["Against 15 barriers of small molecules on Ru, Rh, Ir and NiAl, derived from measurements (three are those of functionals that match molecular beams, one of them RPBE), the mean absolute error was 0.41 eV (46% of the mean size) in rev-vdW-DF2, 0.50 (55%) in r²SCAN+rVV10, 0.35 (39%) in optB88-vdW and 0.16 (18%) in RPBE. On average rev-vdW-DF2 put the 7 from the gas 0.56 eV (77%) too low, the 5 splittings on the surface 0.29 eV (31%) too low and the 3 recombinations 0.28 eV (22%) too high. In rev-vdW-DF2, 29 differences between them of over 0.2 eV (0.87 on average) were 58% off, and 86% had the right sign. So rev-vdW-DF2 missed our pass mark (0.2 eV and 25%, with differences under 50% off and 85% right in sign). RPBE met it. Trends between faces are barely tested. No measured case had a halogen, a precursor or a large ligand, or was on Mo or a silicide.", "In all 26 whole reactions that were checked against tabulated enthalpies (of metal halides, carbonyls and RuO₄), all four methods put the way from the gaseous precursor to the film too far uphill, by a mean 1.6 to 1.9 eV a molecule (47% to 57% of the mean size). Their spread doesn't show this error, and how it's shared among the steps is unknown.", "A random 162 steps were searched again on PET-MAD alone, about three times as hard and from another seed. In rev-vdW-DF2 its top was over 0.1 eV lower (about 14% of a typical barrier) in 24, and that much higher in 11. Only 10 of the lower ones were converged saddles that lead to the products, and those were at most 0.5 eV lower.", "As a test of the program alone, VASP made r²SCAN+rVV10 single points on the same structures for 1099 steps of smaller fragments without spin. Its barriers differed from our DFT code's by a mean 0.004 eV (0.6% of their mean size), and by at most 0.03."], "outcome": "The top is a saddle that was converged on DFT's forces, with a negative curvature along its mode. DFT relaxations from its two sides gave the structures before and after it. Those could stop at 0.05 eV/Å, so either may be a shelf and no true minimum.", "in_rev-vdW-DF2": {"apart": {"AlH(Me-amd)*": "Al to 3 Ni; N to 1 Ni (×2); C to 1 Ni", "AlH*": "Al to 3 Ni", "Me-amd*": "N to 1 Ni; N to 2 Ni"}, "along_the_path": {"before": {"eV_against_the_top_on_the_structures_mesh": -0.3, "parting_Al1–N12_Å": 2.03, "bonded": "Al to 3 Ni; N to 1 Ni (×2)"}, "top": {"eV_against_the_top_on_the_structures_mesh": 0.0, "parting_Al1–N12_Å": 3.53, "bonded": "Al to 3 Ni; N to 1 Ni (×2)"}, "after": {"eV_against_the_top_on_the_structures_mesh": -0.11, "parting_Al1–N12_Å": 4.03, "bonded": "Al to 3 Ni; N to 1 Ni; N to 2 Ni"}}, "at_the_top": {"bonds_to_the_slab_Å": {"Al1–Ni(s)": [2.33, 2.35, 2.35], "N6–Ni(s)": [1.91], "N12–Ni(s)": [1.94]}, "own_bonds_Å": {"C2–N6": 1.46, "N6–C7": 1.33, "C7–C8": 1.51, "C7–N12": 1.35, "N12–C13": 1.47, "Al1–H17": 1.6}, "bader_charge_e": 0.67, "bader_charges_e": {"Al1": 1.77, "C2": 0.32, "N6": -1.1, "C7": 1.0, "C8": 0.01, "N12": -1.08, "C13": 0.31}, "work_function_eV": {"clean": 5.33, "with_it": 3.94}, "d_band_centre_of_the_bonded_atoms_when_clean_eV": -1.46, "moment_of_the_cell_μB": {"clean": 41.45, "with_it": 40.37}, "largest_move_of_a_slab_atom_Å": 0.21, "wavenumbers_cm-1": "49i 56 69 86 102 118 129 172 190 220 230 243 274 329 359 410 421 433 523 540 613 808 955 1001 1018 1065 1075 1095 1124 1137 1341 1356 1372 1395 1407 1418 1423 1426 1439 1457 1481 1806 2877 2880 2932 2933 2948 2953 2958 3028 3064", "structure_Å": "Al1 0.00 0.00 1.84; C2 3.74 -2.56 2.82; H3 4.42 -1.97 2.19; H4 4.28 -3.48 3.12; H5 3.51 -1.97 3.72; N6 2.53 -2.87 2.05; C7 1.46 -3.33 2.68; C8 1.52 -3.66 4.15; H9 0.91 -4.54 4.38; H10 2.54 -3.87 4.48; H11 1.13 -2.82 4.75; N12 0.31 -3.51 2.00; C13 -0.85 -3.98 2.76; H14 -0.72 -5.01 3.14; H15 -1.07 -3.31 3.61; H16 -1.73 -3.98 2.11; H17 0.04 -0.14 3.43; Ni(s) -1.24 -0.68 -0.01; Ni(s) 0.03 1.49 0.02; Ni(s) 1.29 -0.67 -0.02; Ni(s) 2.55 -2.80 0.14; Ni(s) 0.02 -2.83 0.20"}}, "run_times": ["a search for a fragment's poses with the learned potential PET-MAD (81 atoms): 1,432 s on 16 vCPUs (Intel Xeon).", "a search for a step's saddles with the learned potential PET-MAD (81 atoms): 1,471 s on 16 vCPUs (AMD EPYC).", "rev-vdW-DF2 search for a saddle and its ends in our DFT code, with the learned potential PET-MAD choosing the steps, 2 runs (81 atoms): 597 to 2,046 s each on 16 vCPUs (AMD EPYC, Intel Xeon).", "rev-vdW-DF2 relaxation of a slab in our DFT code (64 atoms): 78 s on 16 vCPUs (AMD EPYC).", "rev-vdW-DF2 single point on a slab in our DFT code, with a search for lower electronic states, 3 runs (64 to 81 atoms): 123 to 310 s each on 16 vCPUs (AMD EPYC, Intel Xeon).", "r²SCAN+rVV10 single point on a slab in our DFT code, with a search for lower electronic states, 2 runs (64 to 81 atoms): 859 to 1,084 s each on 16 vCPUs (AMD EPYC, Intel Xeon).", "optB88-vdW single point on a slab in our DFT code, with a search for lower electronic states, 2 runs (64 to 81 atoms): 410 to 463 s each on 16 vCPUs (Intel Xeon).", "RPBE single point on a slab in our DFT code, with a search for lower electronic states, 2 runs (64 to 81 atoms): 187 to 287 s each on 16 vCPUs (Intel Xeon).", "searches for saddles and their ends with a learned potential, and not DFT (81 atoms): 20 s on one shared H100.", "rev-vdW-DF2 force constants of an adsorbate by finite differences in our DFT code, 3 runs (81 atoms): 685 to 2,746 s each on 16 vCPUs (AMD EPYC, Intel Xeon)."]}